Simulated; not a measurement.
{"formula": "LaLuO3", "space_group": "Pnma", "property": "point defect", "of": {"defect": "Mg on Lu's site"}, "method": {"name": "r²SCAN supercell at one k-point, searched from several starting structures in PBEsol, corrected for its size, and set against HSE06's band edges", "program": "VASP 6.6.1, with our DFT code for the band edges and the permittivity, and pydefect 0.10.1 for the correction", "known_error": "Twenty-four acceptors' levels were 0.26 eV from measured ones on average, and mostly too deep; formation energies were 0.5 eV off for Schottky and Frenkel pairs, nearly all in halides, and a like calculation of neutral oxygen vacancies was 0.8 eV off."}, "notes": ["Charges from +1 to −1 were calculated, in a supercell of 80 atoms whose images lie 11.6 Å apart. There, at one mean-value k-point, away from Γ, VASP relaxed ten defect structures with PBEsol, and then, with r²SCAN, the best at each charge that the defect held. A relaxation stops, often at its first step in the second functional, once it is predicted to gain under 4 meV more in the first or 8 meV in the second, and that gain is counted. One that runs out of steps may have up to 50 meV left. The size correction (after Kumagai and Oba) uses a static permittivity of 27 to 39 by axis.", "This Mg has no valence electron left to give once the defect's charge is −1, so at +1 the further holes are on the host's atoms. Only the nearest neighbours are listed, so longer bonds may be left out.", "The remaining notes are on the crystal's structure and ground state.", "The gap in r²SCAN is typically 20 to 30% too narrow, by our tests."], "caution": "Some of these results are doubtful; see the notes after them.", "values": {"stable_charges": null, "transition_levels": null, "formation_energy_with_fermi_level_at_valence_band_top_eV": null, "formation_energy_with_fermi_level_in_mid_gap_eV": null}, "structure": {"cell": {"a": 6.009, "b": 8.373, "c": 5.818}, "sites": [["La", "4c", 0.0491, 0.25, 0.4856], ["Lu", "4a", 0, 0, 0], ["O", "4c", 0.4498, 0.25, 0.62], ["O", "8d", 0.1963, 0.5637, 0.6947]], "relaxed_in": "r²SCAN", "starting_structure": "a calculated one from the Materials Project"}, "ground_state": {"method": "r²SCAN", "program": "our DFT code", "energy_above_hull_meV_per_atom": 0, "magnetic_order": "none"}, "notes_on_the_results": {"notes": ["The band edges are HSE06's, by our DFT code, 6.4 eV apart. Aligned by the mean electrostatic potential, HSE06's valence-band top lies 0.96 eV below r²SCAN's, and its conduction-band bottom 0.70 eV above r²SCAN's, whose gap is 4.70 eV with the supercell's settings. Unless it is said below, a deep level stays put while those edges move, so its depth changes by that edge's shift.", "The defect's levels aren't settled, since r²SCAN puts Lu's 4f levels so high that they make much of the valence-band top, and would take a hole that belongs elsewhere.", "What follows is what came out all the same, and none of it is settled. As the Fermi level rises through the gap, the defect's charge goes from +1 to −1. (+1/−1) isn't settled: at a charge of 0, not every starting structure settled in the search for a distortion that traps its hole. Whatever that state's energy, the charges +1 and −1 cross 0.63 eV above the valence-band top and 5.73 eV below the conduction-band bottom, so the acceptor level is at least that deep. The charge of +1 may not be stable at all, since the state at a charge of 0 may lie lower.", "At a charge of −1, it has 6 O at 2.14 to 2.19 Å, where Lu had 6 O at 2.20 to 2.23 Å. At a charge of +1, it has 6 O at 1.99 to 2.23 Å, where Lu had 6 O at 2.20 to 2.23 Å, and 2 O atoms have moved 0.7 to 0.9 Å off their sites, and two O have formed a bond of 1.53 Å.", "Formation energy, not settled: −0.74 eV with the Fermi level in mid-gap (1.18 eV at the valence-band top and −3.92 eV at the conduction-band bottom), under the conditions of growth that favour the defect most, with chemical potentials, counted from the elements at 0 K, of −4.85 eV for Mg and −8.06 eV for Lu, in equilibrium with O₂ gas at 1000 K and 1 bar, solid La₂O₃ from the Materials Project and solid MgO from the Materials Project. Where the energy is below zero, the defect would form until it had moved the Fermi level.", "Much of the conduction-band bottom lies on La, whose 4f levels r²SCAN misplaces, so the defect's levels are less sure than usual. Not every starting structure settled in the search for a distortion that traps a hole at a charge of −1, so a lower state at a charge of 0 may have been missed.", "These further numbers aren't settled. With a calculated band mass of 1.2 free-electron masses, a hydrogen-like model would bind the hole at a charge of 0 by roughly 0.016 eV."]}, "run_times": {"this_property": ["Our DFT code, r²SCAN single point (20 atoms, 36 k-points): 9 s on 4 vCPUs (Intel Xeon 6975P-C).", "Our DFT code, HSE06 single point with band energies (20 atoms, 24 k-points, bands at 1 k-point): 79 s on 16 vCPUs (AMD EPYC).", "Our DFT code, r²SCAN single point with band energies (20 atoms, 64 k-points, bands at 4 k-points): 56 s on 4 vCPUs (Intel Xeon).", "Our DFT code, r²SCAN DFPT Γ-point phonons, permittivity and Born charges with their ground state (20 atoms, 36 k-points, further k-points of its own for the field's response): 2.8 min on 4 vCPUs (Intel Xeon 6975P-C).", "pydefect, finite-size charge corrections, 16 runs: 2 to 6 s each on 4 vCPUs, summing to 48 s.", "Its runs, timed or not, include those on the perfect crystal, and any on an element, but not those behind its hull of competing phases."]}}